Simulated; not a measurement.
{"material": "amorphous Hf₃₆La₂₆Si₂₆Ti₁₂ oxide", "nominal_atomic_percent": {"Hf": 12.54, "La": 9.06, "O": 65.16, "Si": 9.06, "Ti": 4.18}, "how_its_cells_were_made": "The learned potential PET-MAD-S 1.6 cooled 6 melts of about 100 atoms (starting temperature 4300 to 4500 K) at 94 to 99 K/ps, with its pressure corrected to DFT's, to 45% of their starting temperature, and then to 300 K in a few ps. VASP, in r²SCAN+rVV10 without spin, then relaxed each glass's atoms and volume at 0 K. Springs kept the hot anions from pairing. So fast a quench leaves more disorder than a real glass has, and the composition may really crystallise or unmix.", "cell": "Number 1 of 6. One cell's values scatter about the glass's.", "atoms_in_the_cell": {"Hf": 13, "La": 10, "O": 67, "Si": 9, "Ti": 4}, "structure": {"method": "A learned potential's quench, last relaxed in r²SCAN+rVV10 by our DFT code.", "cubic_cell_side_angstrom": 11.27, "positions_angstrom": {"Hf": [[6.79, 9.75, 10.17], [7.36, 6.45, 9.18], [2.3, 1.38, 3.87], [5.64, 8.54, 6.94], [6.94, 3.27, 2.21], [10.62, 2.65, 2.1], [1.98, 11.23, 0.64], [8.53, 0.41, 3.8], [5.67, 6.71, 1.29], [8.48, 10.56, 7.02], [9.76, 4.57, 7.56], [11.12, 10.83, 8.92], [10.14, 10.82, 0.82]], "La": [[10.9, 7.37, 9.91], [9.16, 6.29, 2.42], [9.94, 7.63, 5.78], [1.11, 7.64, 2.13], [4.75, 9.9, 2.11], [0.68, 2.8, 10.12], [6.34, 2.38, 5.93], [3.88, 5.49, 6.88], [3.72, 8.07, 9.83], [3.69, 0.52, 8.95]], "O": [[9.02, 3.9, 3.15], [3.43, 8.03, 7.11], [5.65, 0.08, 11.25], [0.11, 3.27, 7.59], [1.23, 2.86, 3.02], [5.31, 2.3, 1.58], [3.18, 9.75, 0.16], [10.73, 4.45, 5.11], [7.71, 11.05, 8.87], [1.0, 0.03, 4.29], [0.36, 1.35, 0.93], [4.09, 0.96, 4.75], [2.43, 5.35, 5.03], [7.16, 2.3, 8.3], [1.84, 6.85, 11.07], [7.24, 2.0, 3.71], [9.36, 9.91, 2.62], [1.62, 9.34, 8.52], [6.18, 4.55, 5.28], [4.26, 5.9, 0.05], [7.76, 3.03, 0.44], [7.59, 8.84, 6.69], [1.39, 0.41, 9.9], [0.63, 5.38, 2.78], [1.1, 8.98, 5.9], [8.66, 3.45, 6.05], [2.96, 10.6, 6.67], [5.05, 3.66, 7.77], [10.55, 7.27, 0.83], [7.85, 5.79, 7.18], [7.81, 5.95, 0.07], [7.62, 0.39, 5.65], [9.68, 0.91, 7.78], [10.62, 9.63, 10.37], [5.24, 9.65, 8.74], [6.43, 5.15, 2.31], [2.09, 4.15, 11.1], [8.2, 6.37, 4.7], [4.35, 7.71, 2.33], [6.83, 4.49, 9.63], [2.37, 2.31, 8.19], [5.05, 9.77, 5.4], [9.32, 5.63, 9.35], [2.93, 5.75, 9.06], [10.24, 3.96, 0.59], [10.65, 7.57, 3.7], [5.28, 2.37, 10.08], [8.14, 10.01, 0.49], [9.43, 3.24, 9.31], [2.96, 0.21, 2.38], [9.93, 0.76, 10.32], [9.75, 10.48, 5.17], [10.32, 9.65, 7.45], [5.09, 0.64, 7.08], [6.96, 10.54, 2.86], [10.05, 1.95, 4.25], [0.7, 0.67, 7.0], [0.58, 10.0, 1.44], [5.72, 8.37, 11.25], [5.57, 7.0, 8.44], [5.76, 6.91, 5.83], [9.29, 1.14, 1.94], [7.99, 8.29, 9.5], [10.8, 6.2, 7.37], [7.33, 7.99, 2.13], [3.38, 1.37, 11.24], [1.8, 2.61, 5.54]], "Si": [[2.77, 5.52, 10.68], [4.97, 1.56, 0.2], [9.52, 3.43, 4.68], [4.35, 11.12, 5.9], [2.26, 9.13, 7.04], [6.04, 3.27, 8.96], [1.26, 2.27, 7.02], [7.02, 5.86, 5.67], [7.9, 9.48, 2.03]], "Ti": [[1.15, 4.49, 4.2], [8.66, 4.34, 10.82], [8.69, 1.48, 9.11], [0.19, 10.64, 5.72]]}}, "density": {"method": "The volume that VASP's r²SCAN+rVV10 gave after the learned potential's quench.", "known_error": "It was 4% from the measured density (root mean square) in 45 oxide glasses and dense films.", "g_per_cm3": 6.06}, "thermal_conductivity": {"method": "Calculated by the harmonic theory of Allen and Feldman, in r²SCAN+rVV10 without spin, by our plane-wave PAW DFT code. That relaxed the cell's atoms again at its volume, to 0.003 eV/Å, and found its force constants by perturbation theory, at 500 eV and Γ. They were interpolated to 4×4×4 wavevectors, with the long-ranged forces of the Born charges. A mode's diffusivity sums its couplings to the others by the heat flux, and we gave that sum's delta function a Gaussian's standard deviation of 1.1 meV, which is four spacings of the lower half of the modes. The modes have Bose–Einstein statistics, and the structure is frozen at every temperature. Anharmonicity, the long free paths of sound waves, any electrons' heat and a film's interfaces are left out.", "known_error": "It usually reads low, and it failed its check on films. For about 55 bulk oxide glasses at room temperature, it gave a median 0.8 of the measured value, and 0.65 to 1.1 for eight in ten. About a quarter of those were measured as diffusivities, which we multiplied by our own heat capacities. For 19 oxide and nitride films the median was 0.8 too, but that range was 0.5 to 1.6, and it predicted the changes between one laboratory's films no better than assuming none. In–Zn and In–Ga–Zn oxides read 0.45 to 0.75, and no oxide of Hf or Zr could be checked. Other temperatures are nearly unchecked, and the cold values can be much lower still, as Si₃N₄'s was at 100 K.", "at_300_k_w_per_m_k": 0.615, "along_x_y_and_z_at_300_k_w_per_m_k": [0.562, 0.631, 0.651], "by_temperature_w_per_m_k": {"100 K": 0.327, "150 K": 0.435, "200 K": 0.515, "250 K": 0.573, "300 K": 0.615, "400 K": 0.669, "500 K": 0.7, "600 K": 0.719}}, "dielectric_response": {"method": "Perturbation theory in r²SCAN+rVV10 by our DFT code, on a shifted 2×2×2 mesh, with the ions' part from the harmonic modes at Γ. One soft mode can dominate that part in a cell.", "known_error": "These weren't themselves checked against measurements. In 356 oxide cells both constants were a median 2% above those of a method in VASP, whose static constant erred by about 25% against measured oxides. That one was 1.6 to 1.8 times too high for five of nine films with much La or Zr, and only 0.4 to 0.6 of the four highest measured constants, those of Nb₂O₅, SrTa₂O₆, LaLuO₃ and a bismuth borate.", "electronic_dielectric_constant": 3.72, "static_dielectric_constant": 16.6, "mean_born_charges_e": {"Hf": 4.81, "La": 4.13, "O": -2.25, "Si": 3.33, "Ti": 4.31}}, "run_times": ["r²SCAN+rVV10 relaxation, perturbation theory with a field and Allen–Feldman sums in our DFT code (103 atoms): 883 s on 16 vCPUs (AMD EPYC)."]}